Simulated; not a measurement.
{"formula": "SrPtGaGe2", "space_group": "I-4m2", "property": "electric field gradients and quadrupole couplings", "method": {"name": "r²SCAN", "program": "dft", "known_error": "These runs use's own PAW data, which differ from the ground state's."}, "notes": ["The gradients are for atoms at rest. Vzz is the tensor's principal value of largest size. A coupling is the size of eQVzz/h, for the isotope's tabulated quadrupole moment Q (Stone, IAEA, INDC(NDS)-0833, 2021).", "Spin–orbit coupling is left out, which can move the gradients at and beside Pt. In our tests it moved some heavy elements' by next to nothing, and Bi's in Bi₂Se₃ by over half.", "We haven't compared a gradient at Pt with measurement, so the known error doesn't cover it."], "caution": "Some of these results are doubtful; see the notes after them.", "structure": {"cell": {"a": 4.354, "c": 10.642}, "sites": [["Sr", "2a", 0, 0, 0], ["Pt", "2c", 0, 0.5, 0.25], ["Ga", "2d", 0, 0.5, 0.75], ["Ge", "4e", 0, 0, 0.3783]], "relaxed_in": "r²SCAN", "starting_structure": "a calculated one from the Alexandria database"}, "values": {"sites": {"Sr": {"Vzz_1e21_V_per_m2": -0.95, "asymmetry": 0.0, "isotope": "87Sr", "quadrupole_coupling_size_MHz": 7.0, "highest_NQR_line_MHz": 1.17}, "Pt": {"Vzz_1e21_V_per_m2": -8.67, "asymmetry": 0.0, "Vzz_axis": "along c"}, "Ga": {"Vzz_1e21_V_per_m2": -5.68, "asymmetry": 0.0, "isotope": "69Ga", "quadrupole_coupling_size_MHz": 23.5, "highest_NQR_line_MHz": 11.7}, "Ge": {"Vzz_1e21_V_per_m2": -5.36, "asymmetry": 0.73, "isotope": "73Ge", "quadrupole_coupling_size_MHz": 25.4, "highest_NQR_line_MHz": 4.05}}}, "ground_state": {"method": "r²SCAN", "program": "dft", "energy_above_hull_meV_per_atom": 99, "magnetic_order": "none"}, "notes_on_the_results": {"notes": ["By Löwdin's projections in the DFT code, Pt's d orbitals hold 9.06 electrons, and dxy + dx²−y² − (dxz + dyz)/2 − dz² is +0.03, with z along the axis of Vzz. These counts move charge from anions to cations, so they compare only between sites with like neighbours, and to about 0.03 electron. A positive imbalance makes Vzz more positive, but uneven p orbitals, which aren't counted, often outweigh it.", "The gradient at Pt is what is left of large parts that cancel.", "At Sr, Ga and Ge, a coarser mesh of k-points may change the gradient by up to a quarter, or by 0.04 × 10²¹ V/m² where it is small."]}, "run_times": {"this_property": ["r²SCAN single point with electric field gradients (5 atoms, 4,000 k-points): 52 s on 4 vCPUs (Intel Xeon).", "r²SCAN single point with electric field gradients on a coarser k-mesh as a check (5 atoms, 1,944 k-points): 26 s on 4 vCPUs (Intel Xeon).", "r²SCAN single point (5 atoms, 864 k-points): 20 s on 4 vCPUs (AMD EPYC).", "Together these used 6.5 vCPU-minutes."]}}